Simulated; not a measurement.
{"formula": "V3Pt", "space_group": "Pm-3n", "property": "Raman spectrum", "method": {"name": "harmonic modes at Γ, from force constants by displacements in r²SCAN", "program": "The DFT code, with our own scripts for the modes and their symmetries", "known_error": "In our tests on 8 metals, half of 23 measured Raman lines were met within 2.1%, but three were 13 to 15% off."}, "notes": ["The lines' areas aren't calculated.", "The magnetic order has less symmetry than the atoms, and the modes are averaged over its domains, so any splitting that it causes is left out.", "Scattering by magnons is left out.", "The k-points can move a metal's low modes far: in our tests a denser mesh raised one by half in one metal, and made a large imaginary one real in another.", "The values leave out spin–orbit coupling.", "The remaining notes are on the crystal's structure and ground state.", "r²SCAN can give a metal moments that are too large, or that the real one lacks, and can choose the wrong order."], "caution": "Some of these results are doubtful; see the notes after them.", "values": {"lines_allowed_by_symmetry": 2, "strongest_line_cm-1": null, "strongest_line_percent_of_area": null, "strongest_line_efficiency_1e-9_per_cm_per_sr": null, "total_efficiency_1e-9_per_cm_per_sr": null, "lines": [{"frequency_cm-1": 248, "symmetry": "T2g", "kinetic_energy_and_motion": "V 100%"}, {"frequency_cm-1": 266, "symmetry": "Eg", "kinetic_energy_and_motion": "V 100%"}], "optical_modes_by_where_symmetry_allows_them": {"Raman": "Eg + T2g", "infrared": "2T1u", "neither Raman nor infrared": "A2g + T1g + 2T2u"}}, "structure": {"cell": {"a": 4.794}, "sites": [["V", "6c", 0.25, 0, 0.5], ["Pt", "2a", 0, 0, 0]], "relaxed_in": "r²SCAN", "starting_structure": "a measured one from the Crystallography Open Database"}, "ground_state": {"method": "r²SCAN", "program": "dft", "energy_above_hull_meV_per_atom": 0, "magnetic_order": "antiferromagnetic"}, "notes_on_the_results": {"notes": ["In r²SCAN the crystal has no gap, so any laser would be in resonance.", "A separate calculation of its harmonic spectrum, by frozen waves, found no imaginary mode at its own wavevectors."]}, "run_times": {"this_property": ["r²SCAN finite-difference Γ-point phonons with their ground state (8 atoms, 864 k-points, spin-polarised): 56 min on 16 vCPUs (AMD EPYC)."]}}